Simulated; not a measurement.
{"formula": "Zr2Co2Ir2ZnIn", "space_group": "P-4m2", "property": "altermagnetism and spin splitting", "method": {"name": "r²SCAN", "program": "The DFT code and BoltzTraP2 26.3.1", "known_error": "Its classing of a given order agreed with a second analysis for all 137 antiferromagnets in our tests, and r²SCAN overstated the largest splitting by 40% in the one metal that we set against photoemission (Yang et al., arXiv:2405.12575)."}, "notes": ["In the calculated order, spins are opposed in all of the Co–Co pairs at 4.38 Å and in none at 4.48 Å. The real crystal's pattern can be another.", "The remaining notes are on the crystal's structure and ground state.", "r²SCAN puts the magnetic metals Cr, Fe and Co too low in energy beside many of their compounds, so one that has been made can seem unstable, most of all where that element is among its competing phases.", "r²SCAN can give a metal moments that are too large, or that the real one lacks, and can choose the wrong order."], "structure": {"cell": {"a": 4.477, "c": 6.299}, "sites": [["Zr", "1a", 0, 0, 0], ["Zr", "1c", 0.5, 0.5, 0.5], ["Co", "2g", 0, 0.5, 0.2403], ["Ir", "2g", 0, 0.5, 0.7573], ["Zn", "1b", 0.5, 0.5, 0], ["In", "1d", 0, 0, 0.5]], "relaxed_in": "r²SCAN", "starting_structure": "a calculated one from the Open Quantum Materials Database"}, "values": {"is_altermagnet": true, "largest_spin_moment_within_a_sphere_μB": 1.46, "wave_type": "d", "mean_splitting_in_the_top_1_eV_of_filled_states_eV": 0.053, "mean_splitting_in_the_bottom_1_eV_of_empty_states_eV": 0.11, "largest_splitting_in_those_filled_states_eV": 0.277, "largest_spin_polarisation_of_a_current_percent": 7, "is_clearly_below_other_sorts_of_order": false, "best_other_order_less_best_altermagnet_meV_per_magnetic_atom": 1.6}, "ground_state": {"method": "r²SCAN", "program": "dft", "energy_above_hull_meV_per_atom": 65, "magnetic_order": "antiferromagnetic"}, "notes_on_the_results": {"notes": ["It is an altermagnet, of d-wave type. No translation or inversion takes one spin's atoms to the other's, but a fourfold rotoinversion does. So the two spins' bands are split, with a sign that changes across two surfaces through Γ. Of the orders that were searched, the best that isn't an altermagnet lies within 4 meV per Co of it, which is too close to rank. That compares the best order of each sort on the structure and k-points of the search's rougher runs, and so leaves out what each gains by relaxing. The two oppose about the same shares of the near pairs of spins, so a list of orders by those shares may show them as one. An order that alternates from cell to cell is no altermagnet. For each of the 5 distinct ways to double the cell, the one that is most like this order was also run, with no atom moved from this order's own relaxed structure. The lowest of those, which alternates across the (110) planes, lies within 4 meV per Co of it, which is too close to rank. The energy that is given for the best other order counts the lowest of the doubled cells too.", "The splittings leave out spin–orbit coupling, and are between each band and the same band of the other spin at its k-point. A mean splitting is over a mesh of 1,009 k-points that is skewed to keep off the planes where symmetry allows no splitting. The largest splitting found in the top 1 eV of the filled states is 0.28 eV, between −0.04 and +0.23 eV from the Fermi level, at a point near k = (0.5, 0, 0.14). Bands are paired in order of energy, which understates a splitting where they cross. By BoltzTraP2, at 300 K and with one relaxation time for both spins, a current is polarised by up to 7%, one way along [0 1 0] and the other way along [1 0 0]. Here k is in the reciprocal axes of the conventional cell."]}, "run_times": {"this_property": ["r²SCAN single point with band energies (8 atoms, 800 k-points, bands at 504 k-points, spin-polarised): 50 s on 16 vCPUs (Intel Xeon).", "BoltzTraP2, band interpolation and Boltzmann transport for one spin (8 atoms, 5 bands, 288 irreducible k-points): 2 s on 16 vCPUs (AMD EPYC).", "r²SCAN single point, 2 runs (spin-polarised): 32 s (8 atoms, 288 k-points) and 62 s (16 atoms, 144 k-points) on 4 vCPUs (Intel Xeon).", "r²SCAN single point, 4 runs (16 atoms, 144 k-points, spin-polarised): 13 to 46 s each on 16 vCPUs, summing to 1.8 min.", "Together these used 48 vCPU-minutes."]}}